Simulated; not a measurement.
{"step": "CH3CH2CH2* → CH3CH2CH* + H*", "face": "Ru(10-15)", "about": "Part of a network of reactions for the thermal atomic layer deposition of Ru on itself. The slab was cut from the crystal at rev-vdW-DF2's lattice (a = 2.711, c = 4.276 Å), and is 7.2 Å thick, with its lowest 50% of atoms held. It has narrow (0001) terraces, between steps of both close-packed sorts. In rev-vdW-DF2's tests of this slab with Cl, CO and an adatom, a finer k-mesh than the energies' moved an energy of adsorption by up to 0.01 eV (0.6%), a wider cell (where the site was the same) by 0.01 eV (0.6%), and more held layers by 0.13 eV (7.0%), where the percentages are of those energies' mean size.", "method": "Plane-wave PAW DFT in our DFT code. rev-vdW-DF2 made the structures and vibrations, from starts that learned potentials proposed, and r²SCAN+rVV10, optB88-vdW and RPBE are single points on those structures. optB88-vdW is close kin to rev-vdW-DF2, so their agreement shows little, and RPBE has no dispersion, so it binds large fragments too weakly. A star marks what is adsorbed. Each fragment is alone in its cell on a clean face, where a film that grows is crowded and rough. Energies are electronic, with no zero-point energy unless they say so. The slab is Ru80, with its lowest 40 atoms held, in a cell of 1.35 nm² by 25 Å, with a dipole correction. Its k-mesh is 2×2 shifted for structures and 3×3 for energies, which are extrapolated from a Gaussian smearing of 0.2 eV. Each energy had a search for lower electronic states. rev-vdW-DF2's also tested for a magnet, and the other methods have spin only where it found one. Wavenumbers are with the slab held still, so by the reduced mass the stretch of a bond to one of its atoms is too low, by up to about half where that atom is much the lighter. Reactants and products are each at their lowest found, and apart, from runs that aren't among those timed here. Atoms count as bonded within 1.22 times the sum of their covalent radii plus 0.1 Å, and hollows of different stacking aren't told apart.", "search": "The learned potential PET-MAD began 18 scans and 40 guesses with the bonds half made, and refined the lowest, which it also tried at 24 other places. Another learned potential climbed from 32 copies of the lowest tops. DFT tried 4 of the lowest paths, and a lower one may exist. Moves between sites and conformers are taken to be faster than the step. One calculator jumped between all these structures, which is the likely cause of any warning on its trajectory's energy.", "known_errors": ["Against 15 barriers of small molecules on Ru, Rh, Ir and NiAl, derived from measurements (three are those of functionals that match molecular beams, one of them RPBE), the mean absolute error was 0.41 eV (46% of the mean size) in rev-vdW-DF2, 0.50 (55%) in r²SCAN+rVV10, 0.35 (39%) in optB88-vdW and 0.16 (18%) in RPBE. On average rev-vdW-DF2 put the 7 from the gas 0.56 eV (77%) too low, the 5 splittings on the surface 0.29 eV (31%) too low and the 3 recombinations 0.28 eV (22%) too high. In rev-vdW-DF2, 29 differences between them of over 0.2 eV (0.87 on average) were 58% off, and 86% had the right sign. So rev-vdW-DF2 missed our pass mark (0.2 eV and 25%, with differences under 50% off and 85% right in sign). RPBE met it. Trends between faces are barely tested. No measured case had a halogen, a precursor or a large ligand, or was on Mo or a silicide.", "A random 162 steps were searched again on PET-MAD alone, about three times as hard and from another seed. In rev-vdW-DF2 its top was over 0.1 eV lower (about 14% of a typical barrier) in 24, and that much higher in 11. Only 10 of the lower ones were converged saddles that lead to the products, and those were at most 0.5 eV lower.", "As a test of the program alone, VASP made r²SCAN+rVV10 single points on the same structures for 1099 steps of smaller fragments without spin. Its barriers differed from our DFT code's by a mean 0.004 eV (0.6% of their mean size), and by at most 0.03."], "outcome": "The top is a saddle that was converged on DFT's forces, with a negative curvature along its mode. DFT relaxations from its two sides gave the structures before and after it. Those could stop at 0.05 eV/Å, so either may be a shelf and no true minimum.", "top_above_the_reactants_eV": {"rev-vdW-DF2": 0.5, "r²SCAN+rVV10": 0.53, "optB88-vdW": 0.47, "RPBE": 0.47, "range": "0.06 eV, 12% of their mean size (0.06 eV without RPBE)"}, "reaction_energy_eV": {"rev-vdW-DF2": -0.16, "r²SCAN+rVV10": -0.18, "optB88-vdW": -0.2, "RPBE": -0.18, "range": "0.04 eV, 22% of their mean size (0.04 eV without RPBE)", "signs": "agree"}, "rates": {"about": "By transition-state theory, at kT/h over the highest in free energy of the top and the two sides, with no tunnelling, diffusion or count of equivalent paths. Where two fragments meet, a constant is per site, and is to be multiplied by both coverages. The adsorbate's atoms vibrate harmonically on a rigid slab, with imaginary modes and those under 50 cm⁻¹ raised to that, which understates the entropy of what is loosely bound.", "°C": [200, 300, 400], "forward": {"rev-vdW-DF2_zero_point_change_to_the_top_eV": -0.09, "rev-vdW-DF2_prefactor_over_the_top_at_300_°C_per_s": "8.6e+12", "log10_rate_constant_per_s": {"rev-vdW-DF2": [8.5, 9.3, 9.9], "r²SCAN+rVV10": [8.1, 9.0, 9.7], "optB88-vdW": [8.7, 9.5, 10.1], "RPBE": [8.7, 9.5, 10.1], "range": [0.6, 0.5, 0.4], "range_without_RPBE": [0.6, 0.5, 0.4]}}, "backward": {"rev-vdW-DF2_zero_point_change_to_the_top_eV": 0.01, "rev-vdW-DF2_prefactor_over_the_top_at_300_°C_per_s": "4.6e+12", "log10_rate_constant_per_s": {"rev-vdW-DF2": [5.5, 6.8, 7.7], "r²SCAN+rVV10": [4.9, 6.3, 7.3], "optB88-vdW": [5.3, 6.6, 7.5], "RPBE": [5.6, 6.8, 7.7], "range": [0.7, 0.5, 0.4], "range_without_RPBE": [0.6, 0.5, 0.4]}}}, "in_rev-vdW-DF2": {"apart": {"CH3CH2CH2*": "C to 2 Ru; C to 1 Ru; H to 1 Ru", "CH3CH2CH*": "C to 2 Ru", "H*": "H to 2 Ru"}, "along_the_path": {"before": {"eV_against_the_top_on_the_structures_mesh": -0.32, "parting_C1–H3_Å": 1.16, "bonded": "C to 2 Ru; H to 1 Ru"}, "top": {"eV_against_the_top_on_the_structures_mesh": 0.0, "parting_C1–H3_Å": 1.62, "bonded": "C to 2 Ru; H to 1 Ru"}, "after": {"eV_against_the_top_on_the_structures_mesh": -0.56, "parting_C1–H3_Å": 2.89, "bonded": "C to 2 Ru; H to 2 Ru"}}, "at_the_top": {"bonds_to_the_slab_Å": {"C1–Ru(s)": [2.1, 2.1], "H3–Ru(s)": [1.67]}, "own_bonds_Å": {"C1–C4": 1.53, "C4–C7": 1.53}, "bader_charge_e": -0.31, "bader_charges_e": {"C1": -0.33, "C4": 0.05, "C7": 0.02}, "work_function_eV": {"clean": 4.87, "with_it": 4.59}, "d_band_centre_of_the_bonded_atoms_when_clean_eV": -1.36, "largest_move_of_a_slab_atom_Å": 0.09, "wavenumbers_cm-1": "822i 60 91 95 168 234 254 360 472 545 755 870 878 990 1022 1037 1169 1242 1286 1353 1411 1436 1439 1825 2893 2898 2922 2931 2986 3004", "structure_Å": "C1 0.00 0.00 1.62; H2 0.88 -0.22 2.26; H3 0.45 1.56 1.64; C4 -1.31 -0.05 2.41; H5 -1.22 0.64 3.27; H6 -2.14 0.32 1.79; C7 -1.63 -1.46 2.91; H8 -2.54 -1.45 3.54; H9 -1.82 -2.15 2.07; H10 -0.81 -1.88 3.51; Ru(s) -0.06 1.39 0.06; Ru(s) 0.26 -1.39 0.07"}}, "run_times": ["a search for a fragment's poses with the learned potential PET-MAD (90 atoms): 404 s on 16 vCPUs (AMD EPYC).", "a search for a step's saddles with the learned potential PET-MAD (90 atoms): 681 s on 16 vCPUs (AMD EPYC).", "rev-vdW-DF2 search for a saddle and its ends in our DFT code, with the learned potential PET-MAD choosing the steps, 2 runs (90 atoms): 589 to 947 s each on 16 vCPUs (AMD EPYC).", "rev-vdW-DF2 relaxation of a slab in our DFT code (80 atoms): 45 s on 16 vCPUs (AMD EPYC).", "rev-vdW-DF2 single point on a slab in our DFT code, with a search for lower electronic states, 3 runs (80 to 90 atoms): 31 to 426 s each on 16 vCPUs (AMD EPYC).", "r²SCAN+rVV10 single point on a slab in our DFT code, with a search for lower electronic states, 2 runs (80 to 90 atoms): 170 to 440 s each on 16 vCPUs (AMD EPYC, Intel Xeon).", "optB88-vdW single point on a slab in our DFT code, with a search for lower electronic states, 2 runs (80 to 90 atoms): 45 to 225 s each on 16 vCPUs (AMD EPYC, Intel Xeon).", "RPBE single point on a slab in our DFT code, with a search for lower electronic states, 2 runs (80 to 90 atoms): 39 to 97 s each on 16 vCPUs (AMD EPYC).", "searches for saddles and their ends with a learned potential, and not DFT (90 atoms): 16 s on one shared H100.", "rev-vdW-DF2 force constants of an adsorbate by finite differences in our DFT code, 2 runs (90 atoms): 677 to 960 s each on 16 vCPUs (AMD EPYC)."]}